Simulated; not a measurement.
{"formula": "Ti2Co2Ir2ZnGa", "space_group": "P-4m2", "property": "magnetic ground state among collinear orders", "method": {"name": "r²SCAN", "program": "dft", "known_error": "On metals of V to Ni other than oxides and halides in our tests, it told rightly whether a magnet has a net moment or is an antiferromagnet in 82 of 96, made strong magnets' net moments 14% too large on average, and gave moments to 13 of 22 that have no magnetic order. Its competing phases and elements may have used any of our builds. Put on one zero, their energies agreed within 0.13 meV per atom in nine of ten, but about one magnetic run in fifty ended in another state."}, "notes": ["The moments are spins alone, and a site's is that within a sphere whose radius is about 0.4 of its atom's shortest bond.", "The values with spin–orbit coupling rest on a further run, with no atom moved and the spins started along c. All the others leave it out.", "r²SCAN puts the magnetic metals Cr, Fe and Co too low in energy beside many of their compounds, so one that has been made can seem unstable, most of all where that element is among its competing phases.", "Plain r²SCAN's moments in the antiferromagnetic metals that we tested were about right where the measured ones are large, but 1 to 2 μB too high where those are about 2 μB or less. Plain r²SCAN also gives moments, small or large, to many metals that have no magnetic order."], "caution": "Some of these results are doubtful; see the notes after them.", "values": {"magnetic_order": "antiferromagnetic", "kind_of_order_is_decided_in_this_method": true, "net_moment_μB_per_formula_unit": 0.0, "site_moments_μB": {"Co": [1.33, -1.33], "Ir": [0.1, -0.1]}, "with_spin_orbit": {"sizes_of_spin_moments_μB": {"Co": 1.32}}, "without_it_on_the_same_k_points": {"sizes_of_spin_moments_μB": {"Co": 1.32}}, "list_of_orders": [{"order": "the ground state's order (spins opposed in 2/3 of the Co–Co pairs at 4.23 Å and none at 5.98 Å)", "energy_meV_per_magnetic_atom": -42}, {"order": "spins opposed in 2/3 of the Co–Co pairs at 4.23 Å and 1/3 at 5.98 Å", "energy_meV_per_magnetic_atom": -10.8}, {"order": "parallel spins", "energy_meV_per_magnetic_atom": 0}, {"order": "spins opposed in 1/3 of the Co–Co pairs at 4.23 Å and 1/3 at 5.98 Å", "energy_meV_per_magnetic_atom": 7.9}]}, "structure": {"cell": {"a": 4.229, "c": 5.995}, "sites": [["Ti", "1a", 0, 0, 0], ["Ti", "1c", 0.5, 0.5, 0.5], ["Co", "2g", 0, 0.5, 0.2491], ["Ir", "2g", 0, 0.5, 0.7477], ["Zn", "1b", 0.5, 0.5, 0], ["Ga", "1d", 0, 0, 0.5]], "relaxed_in": "r²SCAN", "starting_structure": "a calculated one from the Open Quantum Materials Database"}, "ground_state": {"method": "r²SCAN", "program": "dft", "energy_above_hull_meV_per_atom": 10}, "notes_on_the_results": {"notes": ["By their coarse meshes of k-points, the list's energies can be several meV off.", "Spins are opposed in 2/3 of the Co–Co pairs at 4.23 Å and in none at 5.99 Å. The spins form alternating (110) layers, 3.0 Å apart.", "This is the lowest state found from nine collinear starts. The list's distances and energies, per Co, are from rougher runs with fewer k-points, on the structure relaxed from parallel spins. With the two compared states relaxed and with the full k-points, this state lies 46 meV per Co below parallel spins. The list leaves out further states, from +13.7 up.", "In its magnetic order, a distortion strains the crystal by up to 0.2%, which is averaged out in the structure that is given."]}}